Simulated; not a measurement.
{"formula": "Sr2Cu3AgSb4", "space_group": "P-4m2", "property": "electric field gradients and quadrupole couplings", "method": {"name": "r²SCAN", "program": "dft", "known_error": "In our tests on 74 crystals, 83 quadrupole couplings of various elements lay typically 10% from the measured ones, and within 25% four times in five, though small ones can be far off."}, "notes": ["The gradients are for atoms at rest. Vzz is the tensor's principal value of largest size. A coupling is the size of eQVzz/h, for the isotope's tabulated quadrupole moment Q (Stone, IAEA, INDC(NDS)-0833, 2021). A site's number counts its element's sites in the structure's order.", "Spin–orbit coupling is left out, which can move the gradients at and beside Sb. In our tests it moved some heavy elements' by next to nothing, and Bi's in Bi₂Se₃ by over half."], "caution": "Some of these results are doubtful; see the notes after them.", "values": {"sites": {"Sr": {"Vzz_1e21_V_per_m2": 1.92, "asymmetry": 0.0, "isotope": "87Sr", "quadrupole_coupling_size_MHz": 14.2, "highest_NQR_line_MHz": 2.37}, "Cu1": {"Vzz_1e21_V_per_m2": -0.09, "asymmetry": 0.0, "Vzz_axis": "along c", "isotope": "63Cu", "quadrupole_coupling_size_MHz": 0.498, "highest_NQR_line_MHz": 0.249}, "Cu2": {"Vzz_1e21_V_per_m2": -2.9, "asymmetry": 0.02, "Vzz_axis": "along c (towards a neighbouring Sb)", "isotope": "63Cu", "quadrupole_coupling_size_MHz": 15.4, "highest_NQR_line_MHz": 7.7}, "Ag": {"Vzz_1e21_V_per_m2": -1.25, "asymmetry": 0.0}, "Sb1": {"Vzz_1e21_V_per_m2": -28.4, "asymmetry": 0.0, "isotope": "121Sb", "quadrupole_coupling_size_MHz": 373, "highest_NQR_line_MHz": 112}, "Sb2": {"Vzz_1e21_V_per_m2": -28.1, "asymmetry": 0.0, "isotope": "121Sb", "quadrupole_coupling_size_MHz": 369, "highest_NQR_line_MHz": 111}, "Sb3": {"Vzz_1e21_V_per_m2": 0.75, "asymmetry": 0.79, "isotope": "121Sb", "quadrupole_coupling_size_MHz": 9.84, "highest_NQR_line_MHz": 2.69}}}, "structure": {"cell": {"a": 4.599, "c": 11.02}, "sites": [["Sr", "2g", 0, 0.5, 0.2432], ["Cu", "1a", 0, 0, 0], ["Cu", "2g", 0, 0.5, 0.6281], ["Ag", "1b", 0.5, 0.5, 0], ["Sb", "1c", 0.5, 0.5, 0.5], ["Sb", "1d", 0, 0, 0.5], ["Sb", "2g", 0, 0.5, 0.8605]], "relaxed_in": "r²SCAN", "starting_structure": "a calculated one from the Alexandria database"}, "ground_state": {"method": "r²SCAN", "program": "dft", "energy_above_hull_meV_per_atom": 16, "magnetic_order": "none"}, "notes_on_the_results": {"notes": ["At Cu1, a coarser mesh of k-points changes the gradient by 6%.", "By Löwdin's projections, Cu1's d orbitals hold 9.81 electrons, and dxy + dx²−y² − (dxz + dyz)/2 − dz² is +0.02, with z along the axis of Vzz; Cu2's d orbitals hold 9.76 electrons, and dxy + dx²−y² − (dxz + dyz)/2 − dz² is −0.01, with z along the axis of Vzz. These counts move charge from anions to cations, so they compare only between sites with like neighbours, and to about 0.03 electron. A positive imbalance makes Vzz more positive, but uneven p orbitals, which aren't counted, often outweigh it.", "At Sr, Ag, Sb1, Sb2 and Sb3, a coarser mesh of k-points may change the gradient by up to a quarter, or by 0.04 × 10²¹ V/m² where it is small."]}, "run_times": {"this_property": ["r²SCAN single point with electric field gradients (10 atoms, 1,620 k-points): 48 s on 16 vCPUs (Intel Xeon).", "r²SCAN single point with electric field gradients (10 atoms, 784 k-points): 80 s on 4 vCPUs (AMD EPYC).", "r²SCAN single point (10 atoms, 384 k-points): 65 s on 4 vCPUs (AMD EPYC).", "Together these used 22 vCPU-minutes."]}}